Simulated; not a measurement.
{"formula": "AcIn(PO4)2", "space_group": "P-3", "property": "electric field gradients and quadrupole couplings", "method": {"name": "r²SCAN", "program": "dft", "known_error": "In our tests on 74 crystals, 83 quadrupole couplings of various elements lay typically 10% from the measured ones, and within 25% four times in five, though small ones can be far off."}, "notes": ["The gradients are for atoms at rest. Vzz is the tensor's principal value of largest size. A coupling is the size of eQVzz/h, for the isotope's tabulated quadrupole moment Q (Stone, IAEA, INDC(NDS)-0833, 2021). A site's number counts its element's sites in the structure's order.", "Spin–orbit coupling is left out, which can move the gradients at and beside In. In our tests it moved some heavy elements' by next to nothing, and Bi's in Bi₂Se₃ by over half.", "We haven't compared a gradient at Ac with measurement, so the known error doesn't cover it.", "The remaining notes are on the crystal's structure and ground state.", "The gap in r²SCAN is typically 20 to 30% too narrow, by our tests."], "values": {"sites": {"In": {"Vzz_1e21_V_per_m2": -7.08, "asymmetry": 0.0, "Vzz_axis": "along c", "isotope": "115In", "quadrupole_coupling_size_MHz": 132, "highest_NQR_line_MHz": 22.0}, "Ac": {"Vzz_1e21_V_per_m2": -16.0, "asymmetry": 0.0}, "P": {"Vzz_1e21_V_per_m2": -0.56, "asymmetry": 0.0}, "O1": {"Vzz_1e21_V_per_m2": 6.88, "asymmetry": 0.0, "isotope": "17O", "quadrupole_coupling_size_MHz": 4.26, "highest_NQR_line_MHz": 1.28}, "O2": {"Vzz_1e21_V_per_m2": 9.03, "asymmetry": 0.38, "isotope": "17O", "quadrupole_coupling_size_MHz": 5.59, "highest_NQR_line_MHz": 1.63}}}, "structure": {"cell": {"a": 5.003, "c": 7.397}, "sites": [["In", "1a", 0, 0, 0], ["Ac", "1b", 0, 0, 0.5], ["P", "2d", "1/3", "2/3", 0.2558], ["O", "2d", "1/3", "2/3", 0.4636], ["O", "6g", 0.0784, 0.3466, 0.1938]], "relaxed_in": "r²SCAN", "starting_structure": "a calculated one from the Alexandria database"}, "ground_state": {"method": "r²SCAN", "program": "dft", "energy_above_hull_meV_per_atom": 30, "magnetic_order": "none"}, "notes_on_the_results": {"notes": ["By Löwdin's projections, In's p orbital along the axis of Vzz holds 0.41 electrons, and the two across it 0.35 each on average. These counts move charge from anions to cations, so they compare only between sites with like neighbours, and to about 0.03 electron. In our tests an imbalance of under 0.2 electron followed the gradient poorly."]}, "run_times": {"this_property": ["r²SCAN single point with electric field gradients (12 atoms, 288 k-points): 25 s on 4 vCPUs (Intel Xeon).", "r²SCAN single point (12 atoms, 288 k-points): 38 s on 4 vCPUs (Intel Xeon).", "Together these used 4.2 vCPU-minutes."]}}